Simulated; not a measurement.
{"formula": "BaMg4Si2", "space_group": "Cmmm", "property": "relaxed structure and formation energy", "method": {"name": "r²SCAN", "program": "dft", "known_error": "On alloys and other crystals with few anions or none in our tests, it missed measured formation enthalpies by 0.05 eV per atom and volumes by 1.5% on average. Its competing phases and elements may have used any of our builds. Put on one zero, their energies agreed within 0.13 meV per atom in nine of ten, but about one magnetic run in fifty ended in another state."}, "notes": ["A learned potential took the relaxation's first steps, and DFT finished it. No distortion of lower symmetry was looked for, except any that an order of spins or orbitals brings, so the crystal may be unstable against one.", "The hull is built from a list of measured and predicted phases of these elements, in the same method. Most of those were relaxed by a learned potential and then loosely by DFT, which in a few left the potential's cell as it was.", "The states at the Fermi level are averaged over about 0.1 eV.", "A label such as Mg1 counts that element's sites, in the structure's order.", "The formation energy is relative to bcc Ba, hcp Mg and diamond Si.", "Our list of phases has no other structure of this formula, so none was compared."], "values": {"formation_energy_eV_per_atom": -0.267, "energy_above_hull_meV_per_atom": 35, "cohesive_energy_eV_per_atom": 2.87, "band_gap_eV": 0.0, "states_at_fermi_level_per_eV_per_atom": 0.28, "unenhanced_sommerfeld_coefficient_mJ_per_K2_per_mol_of_atoms": 0.65, "density_g_per_cm3": 2.91, "volume_Å3_per_atom": 23.69, "magnetic_order": "none", "dimensions_of_bonding": 3, "is_polar": false, "nearest_neighbours_Å": {"Si–Si": 2.52, "Mg–Si": 2.76, "Ba–Si": 3.46}, "neighbours": {"Ba": "8 Si at 3.46 Å and 8 Mg (4 at 3.63 and 4 at 3.66 Å)", "Mg1": "2 Si at 2.79 Å (110° apart), 8 Mg (2 at 3.20, 4 at 3.22 and 2 at 3.23 Å) and 2 Ba at 3.66 Å", "Mg2": "2 Si at 2.76 Å (111° apart), 8 Mg (4 at 3.22, 2 at 3.23 and 2 at 3.26 Å) and 2 Ba at 3.63 Å", "Si": "1 Si at 2.52 Å, 4 Mg (2 at 2.76 and 2 at 2.79 Å) and 4 Ba at 3.46 Å"}, "lowest_mixture_of_other_formulas": [{"formula": "Ba5Mg19Si12", "space_group": "P-62m", "share_of_atoms": 0.735, "formation_energy_eV_per_atom": -0.332, "structure_is_by_analogy": true}, {"formula": "Mg", "share_of_atoms": 0.143}, {"formula": "BaMgSi", "space_group": "P4/nmm", "share_of_atoms": 0.122, "formation_energy_eV_per_atom": -0.477, "structure_is_from": "the Materials Project"}], "energy_above_that_mixture_meV_per_atom": 35}, "structure": {"cell": {"a": 4.554, "b": 15.951, "c": 4.566}, "sites": [["Ba", "2a", 0, 0, 0], ["Mg", "4i", 0, 0.3204, 0], ["Mg", "4j", 0, 0.1768, 0.5], ["Si", "4j", 0, 0.4209, 0.5]], "relaxed_in": "r²SCAN", "before_relaxation": {"source": "a calculated one from the Alexandria database", "space_group": "Cmmm", "cell": {"a": 4.579, "b": 15.991, "c": 4.568}, "sites": [["Ba", "2a", 0, 0, 0], ["Mg", "4i", 0, 0.3199, 0], ["Mg", "4j", 0, 0.1762, 0.5], ["Si", "4j", 0, 0.4218, 0.5]]}}, "notes_on_the_results": {"notes": ["The relaxed crystal is itself among the listed phases, one from Alexandria.", "No moments survive from a start with parallel spins.", "Its electrons could fill whole bands, but these overlap the next by at least 1.89 eV."]}, "run_times": {"relaxation_and_ground_state": ["The learned potential PET-MAD, first guess at the structure, which DFT may not use (7 atoms): 12 s on 4 vCPUs (Intel Xeon).", "r²SCAN single point, 4 runs (7 atoms): from 6 s (216 k-points, light settings) to 13 s (576 k-points) on 4 vCPUs (AMD EPYC), summing to 40 s.", "r²SCAN relaxation (7 atoms, 224 k-points, 5 steps): 8 s on 16 vCPUs (AMD EPYC).", "r²SCAN single point with band energies (7 atoms, 280 k-points, bands at 262 k-points): 7 s on 16 vCPUs (AMD EPYC).", "Together these used 7.5 vCPU-minutes."]}}